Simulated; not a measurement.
{"formula": "Sc3GeC", "space_group": "Pm-3m", "property": "orbital make-up of the electronic states", "method": {"name": "r²SCAN, with Löwdin's projections of the states", "program": "our DFT code", "known_error": "In our tests on 61 crystals, our DFT code and VASP agreed within 0.05 eV on a centre and 1 point on a share nine times in ten, but another choice of orbitals often changes a share by 10 to 60% of itself, and typically moves a centre by 0.1 eV, or by 0.3 for an early metal's d and 0.7 for a metal's p."}, "notes": ["Our DFT code projects the states on free atoms' orbitals, made orthogonal by Löwdin's method, and our own script averages over energy, so counts and shares are approximate.", "A shell's centre is the mean energy of the middle 80% of its filled states, over all its element's atoms, and its marks are the means around their 10% and 90% points. Its count includes its share of the bonds, so a formally empty shell has one too.", "Energies are from the Fermi level, and states are counted down to −17 eV. A shell may have gaps between its marks, so its centre is a mean and needn't be a level. Weight in a distant band can pull a mark far out, and the centre too.", "Densities of states are of both spins, and are converged to about 5%, except beside narrow peaks and in dips. Those at the Fermi level are averaged over about 0.1 eV, so beside a steep edge they take in its tail.", "The rest of the states lies in shells that aren't named, such as most elements' outer s, or in no orbital, as between the atoms. Most metals' empty p shells aren't projected on, so their neighbours' counts and shares take in part of that weight.", "The d shell of Sc is wide enough to take in part of the neighbours' states, so its weight in the filled states and at the Fermi level can be too high."], "structure": {"cell": {"a": 4.433}, "sites": [["Sc", "3c", 0, 0.5, 0.5], ["Ge", "1a", 0, 0, 0], ["C", "1b", 0.5, 0.5, 0.5]], "relaxed_in": "r²SCAN", "starting_structure": "a calculated one, made by putting other elements into a structure from the Materials Project or the Crystallography Open Database and relaxing it with the learned potential PET-OMat"}, "values": {"filled_shells": {"Sc 3d": {"electrons_per_atom": 1.8, "centre_eV": -2.59, "lower_mark_eV": null, "upper_mark_eV": -0.4}, "Ge 4s": {"electrons_per_atom": 1.5, "centre_eV": -8.93, "lower_mark_eV": -9.2, "upper_mark_eV": -8.0}, "Ge 4p": {"electrons_per_atom": 3.4, "centre_eV": -2.78, "lower_mark_eV": -4.3, "upper_mark_eV": -2.0}, "C 2p": {"electrons_per_atom": 3.5, "centre_eV": -3.1, "lower_mark_eV": -4.5, "upper_mark_eV": -2.1}}, "states_at_the_fermi_level_per_eV_per_atom": 0.47, "mean_states_per_eV_per_atom_in_ranges_from_the_fermi_level": {"−1.5 to 0 eV": 0.17, "−0.3 to 0 eV": 0.39, "0 to 0.3 eV": 0.51, "0 to 1.5 eV": 0.99}, "shares_at_the_fermi_level_percent": {"Sc 3d": 93, "C 2p": 1, "the rest": 5}, "states_at_the_fermi_level_per_eV_per_atom_of_its_element": {"Sc 3d": 0.72, "Ge 4s": 0.001, "Ge 4p": 0.009, "C 2p": 0.032}}, "ground_state": {"method": "r²SCAN", "program": "our DFT code", "energy_above_hull_meV_per_atom": 0, "magnetic_order": "none"}, "notes_on_the_results": {"notes": ["Part of Sc 3d lies far down, among the s bands, which pull its lower mark down to −7.1 eV, so that isn't given as a value.", "Within 1.5 eV of the Fermi level the density of states, per eV and atom and averaged over about 0.1 eV, is highest (2.34) at +1.35 eV. It stays above half of that from +1.07 to +1.48 eV. Within 1.5 eV of the Fermi level it is lowest (0.030) at −0.95 eV."]}, "run_times": {"this_property": ["Our DFT code, r²SCAN single point with density of states (5 atoms, 8×8×8 k-mesh, 15×15×15 k-mesh for the density of states): 11 s on 4 vCPUs (AMD EPYC)."]}}